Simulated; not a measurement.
{"formula": "CuGaTeSe", "space_group": "Cc", "property": "large polarons", "method": {"name": "r²SCAN+rVV10, by Fröhlich's model and Feynman's solution of it, from the band masses, the Born charges and the vibrations at Γ, with the response to a field in r²SCAN", "program": "dft", "known_error": "In our tests on six simple semiconductors and halides, the electrons' coupling lay within 20% of the value that follows from measurements in five (listed by Devreese, arXiv:cond-mat/0004497) and was half of it in CuCl (whose measured phonon we took from memory), and holes, edges of d or f bands and compounds of Pb, Bi or Po weren't tested."}, "notes": ["Spin–orbit coupling is left out. Where an edge is made of the levels of Te or Se, other than s levels, it can change that carrier's mass severalfold, and the other values change with the mass.", "Masses are in electron masses, at the polar phonons' energy from each band edge, and α is the Fröhlich coupling. The model leaves out short-range forces, which can trap a carrier whatever its α.", "The remaining notes are on the crystal's structure and ground state.", "r²SCAN+rVV10 puts Cu's and Ag's filled d levels too high, so such a compound's gap is typically 0.6 to 1.1 eV too narrow, and can close."], "caution": "Some of these results are doubtful; see the notes after them.", "values": {"electron_frohlich_coupling": 0.099, "electron_polaron_binding_meV": 2.7, "electron_polaron_mass_m_e": 0.083, "hole_frohlich_coupling": 0.201, "hole_polaron_binding_meV": 5.6, "hole_polaron_mass_m_e": 0.35, "mean_longitudinal_polar_phonon_meV": 28}, "structure": {"cell": {"a": 8.189, "b": 8.187, "c": 7.026, "beta": 125.01}, "sites": [["Cu", "4a", 0, 0.138, 0], ["Ga", "4a", 0.0242, 0.3854, 0.4995], ["Te", "4a", 0.1337, 0.1195, 0.7503], ["Se", "4a", 0.1417, 0.3725, 0.2492]], "relaxed_in": "r²SCAN+rVV10", "starting_structure": "a calculated one from the Open Quantum Materials Database"}, "ground_state": {"method": "r²SCAN+rVV10", "program": "dft", "energy_above_hull_meV_per_atom": 14, "magnetic_order": "none"}, "notes_on_the_results": {"notes": ["ε∞ is 10.65 and ε₀ is 12.8, and 1/ε∞ − 1/ε₀, as a mean over directions, is 0.0157. The longitudinal polar modes that screen most lie between 25 and 31 meV.", "Electrons, at Γ: the conductivity mass is 0.082, and α uses ⟨√m⟩² = 0.079. Summed over the polar modes, α is 0.10, and with a mean phonon of 28 meV the length √(ħ/2mω) is 41.8 Å. The polaron is bound by 2.7 meV, and its mass is 0.083.", "Holes, at Γ: the conductivity mass is 0.33, and α uses ⟨√m⟩² = 0.35. Summed over the polar modes, α is 0.20, and with a mean phonon of 28 meV the length √(ħ/2mω) is 19.8 Å. The polaron is bound by 5.6 meV, and its mass is 0.35. With the band's anisotropy, the coupling adds to the polaron's mass, to first order, as α = 0.27 would in a round band. By direction and band, the masses run from about 0.082 to 0.79 or more, so one mass stands for them only roughly.", "Each band within 0.12 eV of an edge is calculated out to 0.4 Å⁻¹ from it, and interpolated smoothly between the calculated directions. The conductivity mass is from the carriers' mean squared speed in those bands, by Boltzmann's weights. Their kT is set to two fifths of the phonons' energy, so that a parabolic band's current would be carried at that energy.", "For the coupling and the range of masses, a band is taken as a parabola in each direction, which understates α and the polaron's mass where it flattens further out. Where it doesn't reach the phonons' energy, the parabola is fitted where it comes nearest to that, and is rough. In the coupling, a split-off band counts by its Boltzmann factor at 300 K, or is left out if it's over 0.04 eV away and flat in some direction. A polaron's mass is the conductivity mass times the factor that Feynman's whole solution gives for the ellipsoid that best fits its band.", "With so narrow a calculated gap, ε∞ and a light band's mass can be far off, and the polarons' values with them."]}, "run_times": {"this_property": ["r²SCAN+rVV10 finite-difference Γ-point phonons with their ground state (8 atoms, 200 k-points): 3.0 min on 16 vCPUs (AMD EPYC).", "r²SCAN DFPT permittivity and Born charges with their ground state (8 atoms, 200 k-points, further k-points of its own for the field's response): 4.3 min on 16 vCPUs (AMD EPYC).", "r²SCAN+rVV10 single point with band energies (8 atoms, 128 k-points, bands at 105 k-points): 12 s on 16 vCPUs (AMD EPYC).", "Together these used 2.0 vCPU-hours."]}}